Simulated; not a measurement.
{"formula": "Hf2ZrNiPd3As4", "space_group": "Pm", "property": "electric field gradients and quadrupole couplings", "method": {"name": "r²SCAN", "program": "our DFT code", "known_error": "In our tests on 74 crystals, 83 quadrupole couplings of various elements lay typically 10% from the measured ones, and within 25% four times in five, though small ones can be far off."}, "notes": ["The gradients are for atoms at rest. Vzz is the tensor's principal value of largest size. A coupling is the size of eQVzz/h, for the isotope's tabulated quadrupole moment Q (Stone, IAEA, INDC(NDS)-0833, 2021). A site's number counts its element's sites in the structure's order.", "Spin–orbit coupling is left out, which can move the gradients at and beside Hf. In our tests it moved some heavy elements' by next to nothing, and Bi's in Bi₂Se₃ by over half.", "The gradient at Ni is less sure than the known error says. In our repeats of gradients over 0.3 × 10²¹ V/m² that passed our other checks, our DFT code's and VASP's sizes differed by over a quarter at 17 of 48 sites of Ni and 12 of 44 of Ir, against 4% of all others."], "caution": "Some of these results are doubtful; see the notes after them.", "values": {"sites": {"Hf1": {"Vzz_1e21_V_per_m2": -6.07, "asymmetry": 0.37, "isotope": "177Hf", "quadrupole_coupling_size_MHz": 495, "highest_NQR_line_MHz": 104}, "Hf2": {"Vzz_1e21_V_per_m2": -7.57, "asymmetry": 0.22, "isotope": "177Hf", "quadrupole_coupling_size_MHz": 617, "highest_NQR_line_MHz": 132}, "Zr": {"Vzz_1e21_V_per_m2": -4.98, "asymmetry": 0.99, "isotope": "91Zr", "quadrupole_coupling_size_MHz": 21.2, "highest_NQR_line_MHz": 5.62}, "Ni": {"Vzz_1e21_V_per_m2": 1.04, "asymmetry": 0.38, "isotope": "61Ni", "quadrupole_coupling_size_MHz": 4.06, "highest_NQR_line_MHz": 2.08}, "Pd1": {"Vzz_1e21_V_per_m2": null}, "Pd2": {"Vzz_1e21_V_per_m2": null}, "Pd3": {"Vzz_1e21_V_per_m2": null}, "As1": {"Vzz_1e21_V_per_m2": -2.57, "asymmetry": 0.85, "Vzz_axis": "along b", "isotope": "75As", "quadrupole_coupling_size_MHz": 19.4, "highest_NQR_line_MHz": 10.8}, "As2": {"Vzz_1e21_V_per_m2": -15.4, "asymmetry": 0.93, "Vzz_axis": "towards a neighbouring Hf", "isotope": "75As", "quadrupole_coupling_size_MHz": 116, "highest_NQR_line_MHz": 65.5}, "As3": {"Vzz_1e21_V_per_m2": 11.9, "asymmetry": 0.27, "Vzz_axis": "towards a neighbouring Ni", "isotope": "75As", "quadrupole_coupling_size_MHz": 89.8, "highest_NQR_line_MHz": 45.4}, "As4": {"Vzz_1e21_V_per_m2": 6.25, "asymmetry": 0.4, "Vzz_axis": "at 51° to its shortest bond (to Pd)", "isotope": "75As", "quadrupole_coupling_size_MHz": 47.0, "highest_NQR_line_MHz": 24.1}}}, "structure": {"cell": {"a": 6.552, "b": 3.859, "c": 7.641, "beta": 91.61}, "sites": [["Hf", "1a", 0, 0, 0], ["Hf", "1a", 0.4943, 0, 0.1244], ["Zr", "1b", 0.5684, 0.5, 0.4993], ["Ni", "1b", 0.1893, 0.5, 0.2513], ["Pd", "1a", 0.3966, 0, 0.7455], ["Pd", "1a", 0.8947, 0, 0.3782], ["Pd", "1b", 0.6724, 0.5, 0.8736], ["As", "1a", 0.2801, 0, 0.4236], ["As", "1a", 0.8133, 0, 0.6913], ["As", "1b", 0.2694, 0.5, 0.9415], ["As", "1b", 0.7924, 0.5, 0.1889]], "relaxed_in": "r²SCAN", "starting_structure": "a calculated one from the Open Quantum Materials Database"}, "ground_state": {"method": "r²SCAN", "program": "our DFT code", "energy_above_hull_meV_per_atom": 20, "magnetic_order": "none"}, "notes_on_the_results": {"notes": ["In 10²¹ V/m², Vzz comes out as −3.74 (asymmetry 0.14) at Pd1, −3.85 (asymmetry 0.34) at Pd2 and +3.4 (asymmetry 0.04) at Pd3. That isn't given as a value, since it's what is left of large parts that cancel, on which our codes have disagreed.", "By Löwdin's projections, As2's p orbital along the axis of Vzz holds 1.36 electrons, and the two across it 1.20 each on average; As3's p orbital along the axis of Vzz holds 1.21 electrons, and the two across it 1.31 each on average; As4's p orbital along the axis of Vzz holds 1.27 electrons, and the two across it 1.30 each on average. These counts move charge from anions to cations, so they compare only between sites with like neighbours, and to about 0.03 electron. In our tests an imbalance of under 0.2 electron followed the gradient poorly.", "At Hf1, Hf2, Zr and Ni, a coarser mesh of k-points may change the gradient by up to a quarter, or by 0.04 × 10²¹ V/m² where it is small.", "Where the asymmetry is near 1, Vzz's sign and axis say little."]}, "run_times": {"this_property": ["Our DFT code, r²SCAN single point with electric field gradients, 2 runs (11 atoms): 40 s (924 k-points) and 40 s (448 k-points) on 16 vCPUs (Intel Xeon).", "Our DFT code, r²SCAN single point (11 atoms, 448 k-points): 42 s on 16 vCPUs (Intel Xeon).", "Together these used 33 vCPU-minutes."]}}